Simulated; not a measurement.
{"formula": "ZnTe", "space_group": "P6_3mc", "property": "Pockels effect", "method": {"name": "r²SCAN perturbation theory for χ⁽²⁾, the Raman tensors and the Born charges, and r²SCAN+rVV10 finite displacements for the vibrations at Γ, in a clamped cell at 0 K and at low optical frequency", "program": "The DFT code, with our own scripts for combining those by Veithen, Gonze and Ghosez's formula", "known_error": "In our tests on ten bulk crystals with gaps over 1.5 eV in r²SCAN, a main entry was typically 16% from the measured one and 0.6 to 1.3 times it, but three or four times off against films of AlN and GaN, and other entries were rougher."}, "notes": ["r is in Voigt's notation, with x along a and z along c. Symmetry gives the entries that aren't listed, and all change sign in the inverted crystal.", "Each largest value is over all polarisations of the light and directions of the field. The field's sense, which isn't given, is the one that makes r positive, and its parts' signs follow that.", "A field E changes the refractive index n by −n³rE/2.", "The values leave out spin–orbit coupling.", "The remaining notes are on the crystal's structure and ground state.", "A real form can lie above another if it is made at high pressure or temperature. DFT can also misrank two forms, as r²SCAN puts rutile above anatase, and hcp Co above bcc.", "The gap in r²SCAN+rVV10 is typically 20 to 30% too narrow, by our tests.", "With spin–orbit coupling a gap in r²SCAN+rVV10 is usually too narrow, so it needn't be nearer the real one than the gap without."], "caution": "Some of these results are doubtful; see the notes after them.", "values": {"largest_r_pm_per_V": 4.16, "largest_n3r_pm_per_V": 89.8, "largest_n3r_over_the_permittivity_along_the_field_pm_per_V": 8.73, "of_the_largest_r": {"light_polarised": "along c", "field": "along c", "electrons_part_pm_per_V": 3.99, "ions_part_pm_per_V": 0.17, "clamped_permittivity_along_the_field": 10.3, "vibrations_that_give_most": [{"frequency_cm-1": 181, "part_pm_per_V": 0.17, "kinetic_energy": "66% on Zn and 34% on Te"}]}, "r_pm_per_V": {"r33": -4.16, "r13": 1.77, "r51": 1.63}, "electrons_parts_pm_per_V": {"r33": -3.99, "r13": 1.46, "r51": 1.43}, "ions_parts_pm_per_V": {"r33": -0.17, "r13": 0.31, "r51": 0.21}, "refractive_indices_for_light_polarised": {"across c": 2.754, "along c": 2.784}}, "measured": ["Measured on ZnTe (F-43m): refractive index 2.98 (visible).", "Measured on ZnTe (cubic, point group -43m, F-43m): refractive index 3.01 (single crystal, at 616 nm).", "Measured on ZnTe (cubic (-43m), F-43m): refractive index 2.91 (at 700 nm).", "Measured on ZnTe (F-43m): refractive index 2.79 (at 1000 nm, 298 K).", "Measured on ZnTe (F-43m): refractive index 3.1 (300 K, near the band gap, on its long-wavelength side).", "Measured on ZnTe (F-43m): refractive index 3.1 (single crystal, at 590 nm)."], "structure": {"cell": {"a": 4.288, "c": 7.066}, "sites": [["Zn", "2b", "1/3", "2/3", 0], ["Te", "2b", "1/3", "2/3", 0.3732]], "relaxed_in": "r²SCAN+rVV10", "starting_structure": "a measured one from the Crystallography Open Database"}, "ground_state": {"method": "r²SCAN+rVV10", "program": "dft", "energy_above_hull_meV_per_atom": 6, "magnetic_order": "none"}, "notes_on_the_results": {"notes": ["The electrons' response keeps r²SCAN's own gap, which is about 1.9 eV on its k-mesh, though a mesh can miss the band edges. The cell is clamped, as above its acoustic resonances, so the part that a piezoelectric strain adds is left out.", "The product n³r is largest for about the same light and field as r.", "The ratio of n³r to the clamped permittivity along the field is largest for about the same light and field as r.", "The k-points, the basis and the real-space grids leave an error of up to about 24% of the largest entry of χ⁽²⁾ or of the Raman tensors. That is the program's own bound, whose part from the k-points was 2 to 25 times the true error in our tests.", "The remaining notes are on the crystal's structure and ground state.", "The crystal lies 6 meV per atom above another structure of this formula, a measured one (COD 1523214) in space group F-43m."]}, "run_times": {"this_property": ["r²SCAN DFPT Raman tensors and χ⁽²⁾ with their ground state, 3 runs (4 atoms): from 3.3 min (600 k-points, 600-point k-mesh for the field's response in a reduced basis) to 15 min (245 k-points, 1,568-point k-mesh for the field's response in a reduced basis) on 16 vCPUs, summing to 22 min.", "r²SCAN+rVV10 finite-difference Γ-point phonons with their ground state (4 atoms, 196 k-points): 54 s on 16 vCPUs (AMD EPYC).", "r²SCAN DFPT permittivity and Born charges with their ground state (4 atoms, 196 k-points, 600-point k-mesh for the field's response in a reduced basis): 2.0 min on 4 vCPUs (AMD EPYC).", "Together these used 6.1 vCPU-hours."]}}